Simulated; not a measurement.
{"formula": "MgO", "space_group": "Fm-3m", "property": "a dopant's or impurity's charge states, levels and formation energy", "of": {"defect": "Co on Mg's site"}, "series": ["Guests on Mg's site in MgO (Fm-3m)", "Co on Mg's site in different crystals"], "results": {"r²SCAN": {"method": {"name": "r²SCAN supercell at one k-point, searched from several starting structures in PBEsol, corrected for its size, and set against HSE06's band edges", "program": "VASP 6.6.1 for the supercells and the alignment of the band edges, and our DFT code for the host's permittivities, gap in HSE06 and competing phases, with our own scripts for the search, the relaxations and the size correction", "known_error": "As it's run here, against 45 measured levels of 3d metals on a site (19 in Si or Ge), this method was 0.21 eV off on average, or 17% of the gap (101% at worst), and mostly too high, where guessing mid-gap is 24% off. Any that it didn't find in the gap (8) count as at its edge. That missed our pass mark, since it often mistook the change from one guest to another. As it's run here, 30 levels of 3d metals were 0.19 eV from measured ones on average, or 22% of their mean depth, and mostly too high. Any that it didn't find in the gap (1) count as at its edge. The tests of the method as it's run here weren't blind: the calculation, and our rules for which values count, were refined after results on those cases had been seen, though nothing was fitted to them. With earlier builds and no larger supercell, a blind test passed our mark on 28 levels of Ti to Cu, nearly all in tetrahedral semiconductors, whose depths were 0.18 eV from measured ones on average (21% of the mean depth), though both in gaps of over 3.5 eV were 0.8 eV too high. Formation energies were checked only for 8 interstitial 3d metals in Si, and were 0.43 eV (16%) from measured ones on average, and mostly too low.", "formation_energies": "They are VASP's, all lowered by 0.19 eV, which is our DFT code's difference from it on single points at a charge of 0, each with its own elements. That is because VASP's PAW files here are lighter."}, "values": {"host_band_gap_in_HSE06_eV": 6.54, "stable_charges": [2, 1, 0, -1], "transition_levels": [{"charges": "+2/+1", "above_valence_band_eV": 0.7, "below_conduction_band_eV": 5.84}, {"charges": "+1/0", "above_valence_band_eV": 2.47, "below_conduction_band_eV": 4.07}, {"charges": "0/-1", "above_valence_band_eV": 4.84, "below_conduction_band_eV": 1.7}], "formation_energy_with_fermi_level_at_valence_band_top_eV": {"+2": -2.95, "+1": -2.25, "0": 0.22, "-1": 5.06}, "formation_energy_with_fermi_level_in_mid_gap_eV": 0.22, "growth_for_these_energies": {"favours_the_defect": "most", "chemical_potentials_from_elements_at_0_K_eV": {"Co": 0.0, "Mg": -3.52}, "in_equilibrium_with": ["elemental Co", "solid Co₃O₄ from the Materials Project"]}, "unpaired_electrons": {"+2": 1, "+1": 0, "0": 3, "-1": 2}, "capture_of_a_carrier": {"charge_before": -1, "captures": "hole", "zero_phonon_line_eV": 4.84, "relaxation_energy_eV": 1.14, "mean_phonon_energy_meV": 75, "huang_rhys_factor": 15.2, "classical_barrier_to_nonradiative_capture_eV": 2.99, "emission_peak_if_radiative_eV": 3.7, "emission_width_at_300_K_eV": 0.73}}, "bader_charges": {"method": "Bader's partition of r²SCAN's density in our DFT code, on VASP's structures and spins, in units of e. They are usually much smaller than formal charges.", "by_the_cell's_charge": {"+2": {"guest": 1.64, "atom_that_it_replaces": 1.74, "nearest_neighbours": [{"element": "O", "count": 6, "mean_charge": -1.47, "in_the_perfect_crystal": -1.74}]}, "+1": {"guest": 1.43, "atom_that_it_replaces": 1.74, "nearest_neighbours": [{"element": "O", "count": 6, "mean_charge": -1.56, "in_the_perfect_crystal": -1.74}]}, "0": {"guest": 1.28, "atom_that_it_replaces": 1.74, "nearest_neighbours": [{"element": "O", "count": 6, "mean_charge": -1.67, "in_the_perfect_crystal": -1.74}]}, "−1": {"guest": 0.68, "atom_that_it_replaces": 1.74, "nearest_neighbours": [{"element": "O", "count": 6, "mean_charge": -1.71, "in_the_perfect_crystal": -1.74}]}}}, "second_code": {"method": "Our DFT code repeated the stable states in r²SCAN as single points on VASP's structures and spins, with its own PAW files and its own energies of the elements. It then searched each for a lower electronic state, with the spin free and the atoms held. The structures, the band edges, any change in a larger supercell and any hydrogen-like estimate are taken from the first calculation, so those aren't checked.", "levels_above_valence_band": {"(+2/+1)": {"VASP_eV": 0.7, "dft_eV": 0.81, "difference_as_percent_of_the_gap": 1.7}, "(+1/0)": {"VASP_eV": 2.47, "dft_eV": 2.44, "difference_as_percent_of_the_gap": -0.4}, "(0/−1)": {"VASP_eV": 4.84, "dft_eV": 4.93, "difference_as_percent_of_the_gap": 1.4}}, "formation_energy_from_the_elements_in_mid_gap": {"VASP_eV": 3.92, "dft_eV": 3.74, "difference_as_percent": -4.7}, "search_by_charge": {"+2": "It found no state more than 0.05 eV lower.", "+1": "It found no state more than 0.05 eV lower.", "0": "It found no state more than 0.05 eV lower.", "−1": "It found no state more than 0.05 eV lower."}}, "g0w0": {"method": "Our DFT code ran G₀W₀ from r²SCAN, without spin–orbit coupling, on the host's own cell, with a k-mesh of 5×5×5, and on the defect's closed shells, with the supercell's 78 sites and one k-point. A closed shell's quasiparticle gives the level with the atoms held, and our own code corrects that for the cell's size, taking its charge as a point. VASP's energy of the relaxation that follows is added where an electron leaves, and subtracted where one arrives. A level that takes several electrons at once is the mean of its steps. These levels weren't converged in the cell's size or checked against measurements, and a d or f level can depend strongly on the functional from which G₀W₀ starts.", "host's_gap_eV": 8.15, "levels": {"(+2/+1)": {"r²SCAN's_level_as_percent_of_HSE06's_gap": 11, "G₀W₀'s_level_above_its_valence_band_eV": 1.28, "as_percent_of_its_gap": 16, "steps": [{"from_charge": 1, "to_charge": 2, "G₀W₀'s_level_with_the_atoms_held_eV": 0.51, "r²SCAN's_relaxation_energy_eV": 0.77}]}}}}, "HSE06": {"method": {"name": "HSE06 supercell at one k-point, with the atoms relaxed from where r²SCAN left them after a search in PBEsol, and also from where the other hybrid did, and corrected for its size", "program": "Our DFT code, after the semilocal runs in VASP 6.6.1, with our own scripts for the search, the relaxations and the size correction", "known_error": "As it's run here, against 45 measured levels of 3d metals on a site (19 in Si or Ge), this method was 0.18 eV off on average, or 16% of the gap (101% at worst), where guessing mid-gap is 24% off. Any that it didn't find in the gap (7) count as at its edge. That missed our pass mark, since it often mistook the change from one guest to another. As it's run here, 30 levels of 3d metals were 0.18 eV from measured ones on average, or 21% of their mean depth. Any that it didn't find in the gap (5) count as at its edge. The tests of the method as it's run here weren't blind: the calculation, and our rules for which values count, were refined after results on those cases had been seen, though nothing was fitted to them."}, "values": {"host_band_gap_eV": 6.54, "stable_charges": [2, 1, 0, -1], "transition_levels": [{"charges": "+2/+1", "above_valence_band_eV": 0.34, "below_conduction_band_eV": 6.2}, {"charges": "+1/0", "above_valence_band_eV": 1.69, "below_conduction_band_eV": 4.84}, {"charges": "0/-1", "above_valence_band_eV": 5.1, "below_conduction_band_eV": 1.44}], "capture_of_a_carrier": {"charge_before": -1, "captures": "hole", "zero_phonon_line_eV": 5.1, "relaxation_energy_eV": 1.25, "mean_phonon_energy_meV": 75, "huang_rhys_factor": 16.7, "classical_barrier_to_nonradiative_capture_eV": 2.95, "emission_peak_if_radiative_eV": 3.85, "emission_width_at_300_K_eV": 0.76}}}, "DD-RSH-CAM": {"method": {"name": "DD-RSH-CAM supercell at one k-point, with the atoms relaxed from where r²SCAN left them after a search in PBEsol, and also from where the other hybrid did, and corrected for its size", "program": "Our DFT code, after the semilocal runs in VASP 6.6.1, with our own scripts for the search, the relaxations and the size correction", "known_error": "As it's run here, against 42 measured levels of 3d metals on a site (19 in Si or Ge), this method was 0.23 eV off on average, or 19% of the gap (89% at worst), where guessing mid-gap is 24% off. Any that it didn't find in the gap (7) count as at its edge. That missed our pass mark, since it often mistook the change from one guest to another. It gave no value for 3 more. As it's run here, 27 levels of 3d metals were 0.44 eV from measured ones on average, or 51% of their mean depth. We count that as a miss. Any that it didn't find in the gap (7) count as at its edge. It gave no value for 3 more, which may be the harder ones. The tests of the method as it's run here weren't blind: the calculation, and our rules for which values count, were refined after results on those cases had been seen, though nothing was fitted to them."}, "values": {"host_band_gap_eV": 8.53, "stable_charges": [3, 1, 0, -1], "transition_levels": [{"charges": "+3/+1", "above_valence_band_eV": 0.22, "below_conduction_band_eV": 8.31}, {"charges": "+1/0", "above_valence_band_eV": 2.96, "below_conduction_band_eV": 5.57}, {"charges": "0/-1", "above_valence_band_eV": 7.57, "below_conduction_band_eV": 0.96}], "capture_of_a_carrier": {"charge_before": 1, "captures": "electron", "zero_phonon_line_eV": 5.57, "relaxation_energy_eV": 1.53, "mean_phonon_energy_meV": 78, "huang_rhys_factor": 19.6, "classical_barrier_to_nonradiative_capture_eV": 2.66, "emission_peak_if_radiative_eV": 4.04, "emission_width_at_300_K_eV": 0.86}}}}, "formation_energy_from_the_elements_in_mid_gap": {"about": "The guest comes from its element at 0 K, and any atom that it replaces returns to its own, so no compound limits their chemical potentials. The Fermi level is in the middle of HSE06's gap, and each method has its own lowest charge there. The elements have r²SCAN's structures and magnetic orders in each method, but for weak moments and moves worth under 0.05 eV, and any change that r²SCAN found in a larger supercell is added in each. Unless it's noted otherwise, the r²SCAN and rev-vdW-DF2 values are VASP's, shifted by our DFT code's difference from it on single points in r²SCAN. The HSE06 value comes from the same code and supercells as its levels, with no dispersion forces. The rev-vdW-DF2 value comes from single points in VASP on r²SCAN's structures and spins, at each charge within 0.5 eV of the lowest in r²SCAN. HSE06's and rev-vdW-DF2's formation energies haven't been checked against measurements. HSE06's value rests on elemental Co, and a hybrid is poorly suited to a magnetic metal.", "r²SCAN": {"program": "VASP, shifted towards our DFT code", "charge": 0, "energy_eV": 3.74}, "HSE06": {"program": "our DFT code", "charge": 0, "energy_eV": 2.5, "by_charge_with_fermi_level_at_valence_band_top_eV": {"+2": 0.46, "+1": 0.8, "0": 2.5, "−1": 7.6}}, "rev-vdW-DF2": {"program": "VASP, shifted towards our DFT code", "charge": 0, "energy_eV": 4.48}, "agreement": {"on_the_sign": "they agree", "spread_eV": 1.98, "spread_as_percent_of_the_mean_size": 55}}, "explaining_quantities": {"about": "These are for the first supercell, and the charges that came out stable, except those whose energy is only an estimate. Each functional relaxes from the last one's structure, and stops once it's predicted to gain under 8 meV more (16 in r²SCAN, after its first step), so distances may be a few hundredths of an Å off its own minimum, or still the last one's. One k-point can split bonds that should be equal, by as much as 6% for a soft centre in a narrow gap, and so a splitting of that size doesn't show a real distortion. A guest's move off its site may be false too. Orbitals are Kohn–Sham ones at the supercell's one k-point, which misses the band edges, and count from that functional's own valence-band top with no correction for the cell's charge, so they aren't transition levels. The nearest atoms needn't all be bonded.", "host_band_edges_on_r²SCAN's_structure_with_the_mean_potentials_aligned": {"r²SCAN": {"valence_band_top_eV": 0.0, "conduction_band_bottom_eV": 5.66}, "HSE06": {"valence_band_top_eV": -0.84, "conduction_band_bottom_eV": 5.7}}, "host_static_permittivity_in_r²SCAN_principal_values": [9.8, 9.8, 9.8], "r²SCAN": {"moments_and_shares": "within VASP's atomic spheres", "nearest_atoms_of_the_replaced_atom_Å": {"O": [2.1, 2.1, 2.1, 2.1, 2.1, 2.1]}, "by_charge": {"+2": {"nearest_atoms_Å": {"O": [1.91, 1.92, 1.92, 1.92, 1.98, 1.98]}, "guest_off_its_site_Å": 0.0, "largest_move_of_a_host_atom_Å": 0.19, "the_cell's_moment_μB": 1, "moment_on_the_guest_μB": 0.95, "highest_filled_orbital": {"eV": -0.24, "percent_on_the_guest": 14}, "lowest_empty_orbital": {"eV": 0.61, "percent_on_the_guest": 81}}, "+1": {"no_atom_moved_in_this_functional": true, "nearest_atoms_Å": {"O": [1.99, 1.99, 1.99, 1.99, 1.99, 1.99]}, "guest_off_its_site_Å": 0.0, "largest_move_of_a_host_atom_Å": 0.12, "the_cell's_moment_μB": 0, "highest_filled_orbital": {"eV": 0.42, "percent_on_the_guest": 78}, "lowest_empty_orbital": {"eV": 2.95, "percent_on_the_guest": 74}}, "0": {"nearest_atoms_Å": {"O": [2.11, 2.11, 2.11, 2.11, 2.17, 2.17]}, "guest_off_its_site_Å": 0.0, "largest_move_of_a_host_atom_Å": 0.07, "the_cell's_moment_μB": 3, "moment_on_the_guest_μB": 2.64, "highest_filled_orbital": {"eV": 1.85, "percent_on_the_guest": 91}, "lowest_empty_orbital": {"eV": 3.26, "percent_on_the_guest": 94}}, "-1": {"no_atom_moved_in_this_functional": true, "nearest_atoms_Å": {"O": [2.2, 2.2, 2.2, 2.2, 2.21, 2.2]}, "guest_off_its_site_Å": 0.0, "largest_move_of_a_host_atom_Å": 0.1, "the_cell's_moment_μB": 2, "moment_on_the_guest_μB": 1.9, "highest_filled_orbital": {"eV": 4.47, "percent_on_the_guest": 95}, "lowest_empty_orbital": {"eV": 6.36, "percent_on_the_guest": 4}}}}, "HSE06": {"moments_and_shares": "Hirshfeld's and Voronoi's, in our DFT code", "nearest_atoms_of_the_replaced_atom_Å": {"O": [2.1, 2.1, 2.1, 2.1, 2.1, 2.1]}, "by_charge": {"+2": {"nearest_atoms_Å": {"O": [1.91, 1.91, 1.91, 1.91, 1.92, 1.92]}, "guest_off_its_site_Å": 0.01, "largest_move_of_a_host_atom_Å": 0.2, "the_cell's_moment_μB": 1, "moment_on_the_guest_μB": 1.12, "highest_filled_orbital": {"eV": -0.27, "percent_on_the_guest": 0}, "lowest_empty_orbital": {"eV": 2.72, "percent_on_the_guest": 81}}, "+1": {"nearest_atoms_Å": {"O": [1.97, 1.97, 1.97, 1.98, 1.97, 1.97]}, "guest_off_its_site_Å": 0.0, "largest_move_of_a_host_atom_Å": 0.13, "the_cell's_moment_μB": 0, "highest_filled_orbital": {"eV": -0.16, "percent_on_the_guest": 8}, "lowest_empty_orbital": {"eV": 4.68, "percent_on_the_guest": 68}}, "0": {"nearest_atoms_Å": {"O": [2.12, 2.12, 2.12, 2.12, 2.12, 2.12]}, "guest_off_its_site_Å": 0.0, "largest_move_of_a_host_atom_Å": 0.02, "the_cell's_moment_μB": 3, "moment_on_the_guest_μB": 2.67, "highest_filled_orbital": {"eV": 0.96, "percent_on_the_guest": 77}, "lowest_empty_orbital": {"eV": 5.79, "percent_on_the_guest": 86}}, "-1": {"nearest_atoms_Å": {"O": [2.21, 2.21, 2.21, 2.21, 2.21, 2.22]}, "guest_off_its_site_Å": 0.0, "largest_move_of_a_host_atom_Å": 0.11, "the_cell's_moment_μB": 2, "moment_on_the_guest_μB": 1.87, "highest_filled_orbital": {"eV": 3.98, "percent_on_the_guest": 88}, "lowest_empty_orbital": {"eV": 7.27, "percent_on_the_guest": 3}}}}, "DD-RSH-CAM": {"moments_and_shares": "Hirshfeld's and Voronoi's, in our DFT code", "nearest_atoms_of_the_replaced_atom_Å": {"O": [2.1, 2.1, 2.1, 2.1, 2.1, 2.1]}, "by_charge": {"+3": {"nearest_atoms_Å": {"O": [1.89, 1.93, 1.93, 2.15, 2.17]}, "guest_off_its_site_Å": 0.22, "largest_move_of_a_host_atom_Å": 0.32, "the_cell's_moment_μB": 2, "moment_on_the_guest_μB": 3.31, "highest_filled_orbital": {"eV": -0.38, "percent_on_the_guest": 0}, "lowest_empty_orbital": {"eV": 3.02, "percent_on_the_guest": 5}}, "+1": {"nearest_atoms_Å": {"O": [1.97, 1.97, 2.05, 2.05, 2.05, 2.05]}, "guest_off_its_site_Å": 0.0, "largest_move_of_a_host_atom_Å": 0.14, "the_cell's_moment_μB": 4, "moment_on_the_guest_μB": 3.42, "highest_filled_orbital": {"eV": -0.2, "percent_on_the_guest": 0}, "lowest_empty_orbital": {"eV": 7.03, "percent_on_the_guest": 84}}, "0": {"nearest_atoms_Å": {"O": [2.12, 2.12, 2.13, 2.13, 2.13, 2.13]}, "guest_off_its_site_Å": 0.0, "largest_move_of_a_host_atom_Å": 0.03, "the_cell's_moment_μB": 3, "moment_on_the_guest_μB": 2.77, "highest_filled_orbital": {"eV": 0.1, "percent_on_the_guest": 14}, "lowest_empty_orbital": {"eV": 9.23, "percent_on_the_guest": 2}}, "-1": {"nearest_atoms_Å": {"O": [2.22, 2.22, 2.22, 2.22, 2.22, 2.22]}, "guest_off_its_site_Å": 0.0, "largest_move_of_a_host_atom_Å": 0.12, "the_cell's_moment_μB": 2, "moment_on_the_guest_μB": 1.92, "highest_filled_orbital": {"eV": 3.74, "percent_on_the_guest": 88}, "lowest_empty_orbital": {"eV": 9.32, "percent_on_the_guest": 2}}}}}, "structure": {"host": {"relaxed_in": "r²SCAN", "relaxed_by": "our DFT code", "cell": {"a": 4.204}, "sites": [["Mg", "4a", 0, 0, 0], ["O", "4b", 0.5, 0.5, 0.5]], "starting_structure": "a measured one from the Crystallography Open Database"}, "defect_in_r²SCAN": {"supercell_vectors_Å": [[-6.306, 4.204, 6.306], [-6.306, -6.306, 4.204], [6.306, 4.204, 6.306]], "the_16_nearest_atoms_from_the_guest_by_charge_Å": {"+2": [["O", 0.0, 0.01, 1.91], ["O", 1.92, 0.01, 0.0], ["O", 0.0, 0.0, -1.92], ["O", -1.92, 0.0, 0.0], ["O", 0.0, -1.98, 0.0], ["O", 0.0, 1.98, 0.0], ["Mg", 0.0, -2.12, 2.1], ["Mg", 0.0, -2.12, -2.11], ["Mg", -2.11, -2.12, 0.0], ["Mg", 2.11, -2.12, 0.0], ["Mg", 0.0, 2.12, -2.1], ["Mg", 0.0, 2.12, 2.11], ["Mg", -2.11, 2.13, 0.0], ["Mg", 2.11, 2.13, 0.0], ["Mg", -2.12, 0.0, 2.12], ["Mg", -2.12, 0.0, -2.12]], "+1": [["O", 0.0, 1.99, 0.0], ["O", 0.0, 0.0, 1.99], ["O", -1.99, 0.0, 0.0], ["O", 1.99, 0.0, 0.0], ["O", 0.0, 0.0, -1.99], ["O", 0.0, -1.99, 0.0], ["Mg", 0.0, -2.1, -2.1], ["Mg", 0.0, 2.1, -2.1], ["Mg", 0.0, 2.1, 2.1], ["Mg", 0.0, -2.1, 2.1], ["Mg", 2.1, 2.1, 0.0], ["Mg", 2.1, -2.1, 0.0], ["Mg", 2.1, 0.0, 2.1], ["Mg", 2.1, 0.0, -2.1], ["Mg", -2.1, 0.0, 2.1], ["Mg", -2.1, 0.0, -2.1]], "0": [["O", 0.0, 0.0, 2.11], ["O", 0.0, 0.0, -2.11], ["O", -2.11, 0.0, 0.0], ["O", 2.11, 0.0, 0.0], ["O", 0.0, 2.17, 0.0], ["O", 0.0, -2.17, 0.0], ["Mg", 0.0, 2.1, 2.09], ["Mg", 0.0, -2.1, -2.09], ["Mg", 2.09, 2.11, 0.0], ["Mg", 0.0, -2.11, 2.09], ["Mg", 0.0, 2.11, -2.09], ["Mg", -2.09, -2.11, 0.0], ["Mg", 2.09, -2.11, 0.0], ["Mg", -2.09, 2.11, 0.0], ["Mg", -2.1, 0.0, 2.1], ["Mg", 2.1, 0.0, -2.1]], "-1": [["O", 0.0, 0.0, 2.2], ["O", 0.0, 0.0, -2.2], ["O", 0.0, 2.2, 0.0], ["O", 0.0, -2.2, 0.0], ["O", -2.21, 0.0, 0.0], ["O", 2.2, 0.0, 0.0], ["Mg", 0.0, 2.07, 2.07], ["Mg", 0.0, -2.07, -2.07], ["Mg", 0.0, 2.07, -2.07], ["Mg", 0.0, -2.07, 2.07], ["Mg", -2.07, 2.07, 0.0], ["Mg", -2.07, 0.0, 2.07], ["Mg", 2.07, 2.07, 0.0], ["Mg", 2.07, -2.07, 0.0], ["Mg", -2.07, 0.0, -2.07], ["Mg", 2.07, 0.0, 2.07]]}}}, "notes": {"on all the methods": ["Charges from +3 to −1 were calculated, in a supercell of 78 atoms whose images lie 9.9 Å apart. There, at one mean-value k-point, away from Γ, VASP relaxed 41 defect structures with PBEsol, and then, with r²SCAN, the best at each charge that the defect held. A relaxation stops, often at its first step in the second functional, once it is predicted to gain under 4 meV more in the first or 8 meV in the second (16 after its first step), and that gain is counted. One that runs out of steps may have up to 50 meV left. The size correction (after Kumagai and Oba) uses a static permittivity of 9.8. Of the structures in PBEsol, 16 began from random distortions, at charges of +2, +1, 0 and −1. Where PBEsol left other forms near the best there, the lowest few were relaxed in r²SCAN too. That stage found no clearly lower state that is counted.", "With r²SCAN, VASP also ran the states that are stable or nearly so in a larger supercell, of 160 atoms whose images lie 12.6 Å apart, but not every run there finished and came to rest. So they all keep the first cell's energies.", "Only the nearest neighbours are listed, so longer bonds may be left out.", "Every value leaves out spin–orbit coupling, which in r²SCAN hardly changes the host's gap.", "The host was relaxed with its symmetry kept. On a coarser k-mesh that both codes took, VASP's gap with the supercell's PAW files differs from our DFT code's in HSE06 by −0.033 eV (−0.5%), and in DD-RSH-CAM by −0.105 eV (−1.2%). The conduction-band bottom is set by our DFT code's gap, so depths below it from VASP's cells would change by as much against VASP's own.", "DD-RSH-CAM's share of exact exchange comes from the electronic permittivity in r²SCAN, and wasn't made self-consistent. Fitted to the screening in the random-phase approximation on r²SCAN's bands, its inverse range is 1.47 Å⁻¹.", "The search can still miss a lower structure. In 91 settled defects of a random sample, twelve further random starting structures at each charge that they held lowered the least energy at some Fermi level by over 0.1 eV in 11, in r²SCAN's first supercell. The median of those falls was 0.4 eV (17% of the gap), and the largest 1.9 eV. Counting unstable charges too, 27 of 424 states fell by over 0.1 eV. This record's values include no such further random structures.", "To scale any error here, 0.1 eV is 1.5% of this crystal's gap in HSE06. The tests and other runs of ours that the methods' notes cite mostly used earlier builds of the programs."], "on r²SCAN": ["Aligned by the mean electrostatic potential, HSE06's valence-band top lies 0.84 eV below r²SCAN's, and its conduction-band bottom 0.04 eV above r²SCAN's, whose gap is 5.66 eV with the supercell's settings. Unless it is said below, a deep level stays put while those edges move, so its depth changes by that edge's shift.", "At a charge of +1, it has 6 O at 1.99 Å, where Mg had 6 O at 2.10 Å. At a charge of 0, with three unpaired electrons and 89% of the atoms' spin on one Co, it has 6 O at 2.11 to 2.17 Å, where Mg had 6 O at 2.10 Å. At a charge of +2, with one unpaired electron and 80% of the atoms' spin on one Co, it has 6 O at 1.91 to 1.98 Å, where Mg had 6 O at 2.10 Å. At a charge of −1, with two unpaired electrons and 93% of the atoms' spin on one Co, it has 6 O at 2.20 Å, where Mg had 6 O at 2.10 Å.", "At a charge of −1 the defect can capture a hole from the valence-band top, which frees 4.84 eV. The atoms then move, by 1.0 amu^½ Å in mass-weighted distance, and give 1.14 eV to phonons, so the emission peaks at 3.70 eV. Of that relaxation, 0.53 eV is the correction for the cell's size, mostly for the ions' polarisation beyond it. The motion and its forces are only those within the cell. By the forces that set off that motion, the phonons' mean energy is 75 meV, and so the Huang–Rhys factor is 15. That makes the band 0.69 eV wide at half its height in the cold, and 0.73 eV at 300 K. The two states' parabolas cross 3.0 eV up, which is the classical barrier to capture without light. Any error in HSE06's gap passes into these energies. Stiff modes rule the phonons' mean energy, so the Huang–Rhys factor is a lower bound. This isn't the light of a transition within Co's own d or f shells, which wasn't calculated. The hole is taken from its band's edge, though by this method it first traps itself in this crystal, by 0.33 eV, which would lower the zero-phonon line by as much. In our tests of an earlier version of this method in GaN, emission peaks were 0.15 to 0.9 eV too low, or 4 to 26% of its gap.", "Where Co has a partly filled d or f shell, its levels are less sure, since r²SCAN misplaces such a shell.", "These numbers aren't settled, and are only for information. With the Fermi level at the valence-band top, the formation energy came out at −1.79 eV at a charge of +3.", "O₂ is taken as no richer than at 1000 K and 1 bar, and all else is at 0 K. With the Fermi level less than 2.25 eV above the valence-band top, or less than 1.48 eV below the conduction-band bottom, its energy is below zero, so it would form until it had pushed the Fermi level back.", "The level (+2/+1) lies inside r²SCAN's own valence band, and would leave the gap if it moved with that edge to HSE06's. HSE06 often makes so wide a gap too narrow, by a few tenths of an eV or, in the widest, by over 2 eV, so levels may lie further from one edge or both than is given, and one just inside the true gap may be missed. The edges' error also passes into the formation energies of charged states, and of those with a shallow or localised carrier.", "The chemical potentials rest on energies at 0 K in r²SCAN, by our DFT code, of the elements, the host and any competing phases, each relaxed within its symmetry and searched for lower magnetic states in small cells. Those phases were picked from lists of known and predicted crystals by earlier calculations and learned potentials' estimates, so one may have been missed. Unmeasured cells that seem to be only the host with a little of the guest weren't counted."], "on HSE06": ["Our DFT code then relaxed the perfect cell and nine of the defect's structures in HSE06, on the same lattice. The perfect cell's atoms hardly moved. The valence-band top is the perfect cell's highest level, moved by HSE06's step from its k-point to the true top, and the gap of 6.5 eV is HSE06's by our DFT code.", "At each structure's end our DFT code searched for a lower electronic state, with the net spin free. The atoms were held in that search, so it can miss a state that is lower only once they have moved. For the states that count it found none more than 0.03 eV lower.", "At a charge of +3 the defect was also relaxed from the structure and spin that it has in DD-RSH-CAM, which gave no clearly lower state that it holds tightly. At a charge of +2 the defect was also relaxed from the structure and spin that it has in DD-RSH-CAM, which gave no clearly lower state that it holds tightly. At a charge of +1 the defect was also relaxed from the structure and spin that it has in DD-RSH-CAM, which gave no clearly lower state that it holds tightly.", "As the Fermi level rises through the gap, the defect's charge goes from +2 to +1, then 0, then −1. (+2/+1) lies 0.34 eV above the valence-band top and 6.20 eV below the conduction-band bottom. (+1/0) lies 1.69 eV above the valence-band top and 4.84 eV below the conduction-band bottom. (0/−1) lies 5.10 eV above the valence-band top and 1.44 eV below the conduction-band bottom.", "Counting from the valence-band top, the study from r²SCAN's energies, in the same gap, has (+2/+1) at 0.70 eV; (+1/0) at 2.47 eV; (0/−1) at 4.84 eV.", "At a charge of +1, it has 6 O at 1.97 Å, where Mg had 6 O at 2.10 Å. At a charge of +2, with one unpaired electron and 87% of the atoms' spin on one Co, it has 6 O at 1.91 Å, where Mg had 6 O at 2.10 Å. At a charge of 0, with three unpaired electrons and 89% of the atoms' spin on one Co, it has 6 O at 2.12 Å, where Mg had 6 O at 2.10 Å. At a charge of −1, with two unpaired electrons and 93% of the atoms' spin on one Co, it has 6 O at 2.21 Å, where Mg had 6 O at 2.10 Å.", "The defect's own relaxation in HSE06 gained 0.15 eV at +3, 0.05 eV at +2, 0.01 eV at +1, 0.03 eV at 0 and 0.01 eV at −1.", "At a charge of −1 the defect can capture a hole from the valence-band top, which frees 5.10 eV. The atoms then move, by 1.1 amu^½ Å in mass-weighted distance, and give 1.25 eV to phonons, so the emission peaks at 3.85 eV. Of that relaxation, 0.54 eV is the correction for the cell's size, mostly for the ions' polarisation beyond it. The motion and its forces are only those within the cell. By the forces that set off that motion, the phonons' mean energy is 75 meV, and so the Huang–Rhys factor is 17. That makes the band 0.72 eV wide at half its height in the cold, and 0.76 eV at 300 K. The two states' parabolas cross 3.0 eV up, which is the classical barrier to capture without light. Any error in HSE06's gap passes into these energies. Stiff modes rule the phonons' mean energy, so the Huang–Rhys factor is a lower bound. This isn't the light of a transition within Co's own d or f shells, which wasn't calculated. This hybrid's light, as it's calculated here, wasn't checked against measurement.", "Where Co has a partly filled d or f shell, its levels are less sure, since its starting structures and spins come from semilocal functionals, and a hybrid too can misplace such a shell.", "HSE06 often makes so wide a gap too narrow, by a few tenths of an eV or, in the widest, by over 2 eV, so levels may lie further from one edge or both than is given, and one just inside the true gap may be missed."], "on DD-RSH-CAM": ["Our DFT code then relaxed the perfect cell and eight of the defect's structures in DD-RSH-CAM, on the same lattice. The perfect cell's atoms hardly moved. The valence-band top is the perfect cell's highest level, moved by DD-RSH-CAM's step from its k-point to the true top, and the gap of 8.5 eV is DD-RSH-CAM's by our DFT code. DD-RSH-CAM's share of exact exchange falls from 100% at short range to 33% at long range, which is the inverse of the crystal's electronic permittivity, and is half way between at 0.3 Å.", "At each structure's end our DFT code searched for a lower electronic state, with the net spin free. The atoms were held in that search, so it can miss a state that is lower only once they have moved. At a charge of +2 the state that counts is that search's, with five unpaired electrons, and lies 0.40 eV below the state with one unpaired electron from which the search began, which is part of its gain on relaxing. At a charge of +1 the state that counts is that search's, with four unpaired electrons, and lies 1.43 eV below the state with no net spin from which the search began, which is part of its gain on relaxing.", "At a charge of +2 the defect was also relaxed from the structure and spin that it has in HSE06, which gave no clearly lower state that it holds tightly. At a charge of +1 the defect was also relaxed from the structure and spin that it has in HSE06, which gave no clearly lower state that it holds tightly.", "As the Fermi level rises through the gap, the defect's charge goes from +3 to +1, then 0, then −1. (+3/+1) lies 0.22 eV above the valence-band top and 8.31 eV below the conduction-band bottom. It takes more than one electron at once (negative U), and there the charge +2 lies 0.14 eV higher. (+1/0) lies 2.96 eV above the valence-band top and 5.57 eV below the conduction-band bottom. (0/−1) lies 7.57 eV above the valence-band top and 0.96 eV below the conduction-band bottom.", "Counting from the valence-band top, the study from r²SCAN's energies, in HSE06's gap of 6.5 eV, has (+2/+1) at 0.70 eV; (+1/0) at 2.47 eV; (0/−1) at 4.84 eV. That puts (+2/+1) 5.84 eV, (+1/0) 4.07 eV and (0/−1) 1.70 eV below HSE06's conduction-band bottom.", "At a charge of +1, with four unpaired electrons and 85% of the atoms' spin on one Co, it has 6 O at 1.97 to 2.05 Å, where Mg had 6 O at 2.10 Å. At a charge of 0, with three unpaired electrons and 93% of the atoms' spin on one Co, it has 6 O at 2.13 Å, where Mg had 6 O at 2.10 Å. At a charge of −1, with two unpaired electrons and 95% of the atoms' spin on one Co, it has 6 O at 2.22 Å, where Mg had 6 O at 2.10 Å.", "The defect's own relaxation in DD-RSH-CAM gained 0.74 eV at +3, 0.45 eV at +2, 1.46 eV at +1, 0.03 eV at 0 and 0.01 eV at −1.", "At a charge of +1 the defect can capture an electron from the conduction-band bottom, which frees 5.57 eV. The atoms then move, by 1.3 amu^½ Å in mass-weighted distance, and give 1.53 eV to phonons, so the emission peaks at 4.04 eV. Of that relaxation, 0.54 eV is the correction for the cell's size, mostly for the ions' polarisation beyond it. The motion and its forces are only those within the cell. By the forces that set off that motion, the phonons' mean energy is 78 meV, and so the Huang–Rhys factor is 20. That makes the band 0.81 eV wide at half its height in the cold, and 0.86 eV at 300 K. The two states' parabolas cross 2.7 eV up, which is the classical barrier to capture without light. Any error in DD-RSH-CAM's gap passes into these energies. Stiff modes rule the phonons' mean energy, so the Huang–Rhys factor is a lower bound. This isn't the light of a transition within Co's own d or f shells, which wasn't calculated. This hybrid's light, as it's calculated here, wasn't checked against measurement.", "Where Co has a partly filled d or f shell, its levels are less sure, since its starting structures and spins come from semilocal functionals, and a hybrid too can misplace such a shell. That near the valence-band top, and at so high a charge, (+3/+1) may not lie in the gap at all, given the error of the correction for the cell's size.", "In the study in r²SCAN, the last hole at a charge of +3 is bound hardly more deeply, if at all, than one that traps itself in the perfect crystal, which gains 0.33 eV with its self-interaction avoided. So it may belong or pass to the host, and that charge may not be stable. In our tests on oxides of Zn, Cd or main-group metals, DD-RSH-CAM's gap was usually wider than the measured one, in nine of them by 0.7 eV on average. So this gap may be too wide, and levels may lie nearer one edge or both than is given.", "The search can miss holes that are trapped on separate anions, and the hybrid was given a further start for them only where its notes say so, on one choice of atoms. So a state with several holes may lie lower than any here, by some tenths of an eV or more, which would move or add levels on the valence band's side."]}, "run_times": ["HSE06 single point, with a search for lower states, in our DFT code, 2 runs (78 atoms): 170 to 1,580 s each on 8 vCPUs (AMD EPYC, Intel Xeon).", "HSE06 relaxation, with a search for lower states, in our DFT code, 10 runs (78 atoms): 87 to 4,002 s each on 8 vCPUs (AMD EPYC, Intel Xeon).", "HSE06 band edges of the host in our DFT code (2 atoms): 5 s on 16 vCPUs (AMD EPYC).", "DD-RSH-CAM single point, with a search for lower states, in our DFT code, 2 runs (78 atoms): 275 to 1,298 s each on 8 vCPUs (AMD EPYC).", "DD-RSH-CAM relaxation, with a search for lower states, in our DFT code, 9 runs (78 atoms): 150 to 12,047 s each on 8 vCPUs (AMD EPYC, Intel Xeon).", "DD-RSH-CAM band edges of the host in our DFT code (2 atoms): 6 s on 16 vCPUs (AMD EPYC).", "HSE06 single point of a reference in our DFT code, 2 runs (2 atoms): 24 to 372 s each on 8 vCPUs (AMD EPYC).", "r²SCAN single point, with a search for lower states, in our DFT code, 5 runs (78 atoms): 38 to 296 s each on 8 vCPUs (AMD EPYC, Intel Xeon).", "r²SCAN single point of a reference in our DFT code, 2 runs (2 atoms): 4 to 17 s each on 8 vCPUs (AMD EPYC).", "G₀W₀ of the host in our DFT code (2 atoms): 4 s on 32 vCPUs (AMD EPYC).", "G₀W₀ of a doped supercell in our DFT code (78 atoms): 54 s on 16 vCPUs (Intel Xeon)."]}